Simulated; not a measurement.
{"formula": "LaBi2O4Cl", "space_group": "P4/mmm", "property": "effective masses", "method": {"name": "r²SCAN without spin–orbit coupling or phonons, as the bare bands' conductivity masses, averaged over each edge's carriers at 300 K", "program": "The DFT code and BoltzTraP2 26.3.1", "known_error": "Without spin–orbit coupling, masses in compounds of Tl, Pb, Bi, Po or At can be far off, and in our tests on two lead chalcogenides were about four times the measured ones or more."}, "notes": ["A carrier's mass is the harmonic mean over directions.", "The distance to the next band is the least at one k-point, among the states within 0.1 eV of the edge.", "Spin–orbit coupling on its heavy atoms can change the masses markedly.", "The remaining notes are on the crystal's structure and ground state.", "The gap in r²SCAN is typically 20 to 30% too narrow, by our tests.", "With spin–orbit coupling a gap in r²SCAN is usually too narrow, so it needn't be nearer the real one than the gap without."], "structure": {"cell": {"a": 3.953, "c": 9.157}, "sites": [["La", "1a", 0, 0, 0], ["Bi", "2h", 0.5, 0.5, 0.2828], ["O", "4i", 0, 0.5, 0.1662], ["Cl", "1b", 0, 0, 0.5]], "relaxed_in": "r²SCAN", "starting_structure": "a calculated one from the Materials Project"}, "values": {"electron_mass_mₑ": 0.31, "electron_masses_by_direction_mₑ": {"in the ab plane": 0.25, "along c": 0.59}, "electron_density_of_states_mass_mₑ": 0.33, "effective_density_of_conduction_states_at_300_K_per_cm3": 4.7e+18, "conduction_bottom_at": "Γ", "distance_to_the_next_conduction_band_eV": 2.2, "hole_mass_mₑ": 1.2, "hole_masses_by_direction_mₑ": {"in the ab plane": 0.98, "along c": 1.9}, "hole_density_of_states_mass_mₑ": 2.2, "effective_density_of_valence_states_at_300_K_per_cm3": 8e+19, "valence_top_at": "R", "distance_to_the_next_valence_band_eV": 0.26}, "ground_state": {"method": "r²SCAN", "program": "dft", "energy_above_hull_meV_per_atom": 0, "magnetic_order": "none"}, "run_times": {"this_property": ["r²SCAN single point with band energies, 2 runs (8 atoms, 64 k-points): 7 s (bands at 50 k-points) and 7 s (bands at 60 k-points) on 4 vCPUs (AMD EPYC).", "r²SCAN single point with band energies, 4 runs (8 atoms, 64 k-points): from 6 s (bands at 234 k-points) to 12 s (bands at 320 k-points) on 16 vCPUs (AMD EPYC), summing to 38 s.", "BoltzTraP2, band interpolation and Boltzmann transport (8 atoms, 3 bands, 531 irreducible k-points): 16 s on 4 vCPUs (Intel Xeon).", "Together these used 12 vCPU-minutes."]}}